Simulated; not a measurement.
{"material": "amorphous Hf₀.₇Ta₀.₃O₂.₁₅ on Ge", "family": "amorphous insulators on silicon, germanium and other cubic channels", "design": {"channel": "Ge", "host": "Hf", "guest": "Ta", "share": 0.3, "nitrogen": 0}, "what": "one periodic stack of amorphous Hf₀.₇Ta₀.₃O₂.₁₅ and Ge(001), with two interfaces", "formula": "Hf28Ta12Ge88O102", "method": "A stack is periodic, with two abrupt interfaces on Ge(001), and has no native oxide, interlayer, hydrogen or fixed charge. The insulator has just enough extra anions to take the electrons of the faces' cut bonds. The insulator was melted and quenched between the faces by the learned potential PET-MAD, with every mass set to 25 u, under restraints that keep the channel whole, its back bonds free of anions, the anions apart and the film unpolarised. Then r²SCAN relaxed it for up to about eight steps at one k-point, with the channel's inner planes held, and lined up the two sides by the potentials at their atoms. The insulator's edges are medians over 6 cells of the glass alone, which PET-MAD quenched and r²SCAN relaxed. They are from PBE0 with 1/ε∞ of exact exchange, in one snapshot of PET-MAD's zero-point and 300 K vibrations. The channel's edges are HSE06's at r²SCAN's lattice, with the valence edge raised as spin–orbit coupling raises r²SCAN's. The code is our DFT code, but for the channel's lattice and spin–orbit shift and the glass's ε∞, which are VASP's.", "check_against_measurements": {"summary": "This method failed its check, against internal photoemission from one group on 12 channels and photoemission from seven groups on silicon. Between channels, a change in the insulator's conduction edge over the channel's valence edge was 0.68 eV off (root mean square), where 0.5 was allowed and predicting no change gives 0.70. A change of insulator was 0.69 eV off for electrons, against 0.64, and 0.87 for holes, against 0.92. Without silica, both were about twice as far off as predicting no change. Against internal photoemission, the conduction edges of insulators other than silica lay 0.5 eV too low on silicon, on average, and 0.5 eV too high on germanium. Barriers for holes were 0.7 eV too high on average, and Al₂O₃'s and HfO₂'s on silicon 0.9 to 2.3 eV too high. Nine of the alloy channels weren't compared, SiGe among them. The channel's gap, which the barrier for electrons subtracts, is unchecked, as are the density, the permittivity and the bonds.", "properties": {}}, "caveats": ["The potential feels no long-range field, and it sets where the ions near the interface end up, and so the interface's dipole. Melting eight pairs again in r²SCAN moved their mean barriers by up to 0.7 eV, and the standard errors leave that out.", "A stack has a gap if r²SCAN gives it over 0.3 eV at its one k-point. The others are averaged in, and the mean is unsound if they are the majority.", "By our own rule, a cell is partly crystallised if its cations' strongest Bragg peak is over half a perfect crystal's. Glassy ones have 0.15 to 0.4 of it, and some lie between.", "The hybrid's gaps of these glasses can miss those of real films by about 2 eV either way. Silica's is 9.9 eV against a measured 8.9 (Afanas'ev and Stesmans, 2000)."], "against_photoemission": "This very pair wasn't compared. In the check's HfO₂ on Ge, the insulator's conduction edge over the channel's valence edge is 0.52 eV above one group's measured value, and the barrier for holes is within 0.1 eV of what follows from that group's gap of the insulator. This design may miss by another amount.", "this_stack": {"electron_barrier_ev": 1.973, "hole_barrier_ev": 3.166, "r2scan_gap_at_one_k_point_ev": 0.863}, "mean_of_all_stacks": {"electron_barrier_ev": 2.142, "hole_barrier_ev": 2.997, "percent_with_a_gap": 100.0}, "partly_crystallised": false, "strongest_bragg_peak_of_the_cations": 0.302, "mean_atom_of_the_channel_faces": {"bonds_to_insulator_anions": 2.062, "bonds_to_insulator_cations": 0.0, "bonds_along_the_face": 0.0, "share_with_under_four_bonds": 0.0}, "largest_force_left_ev_angstrom": 0.114, "quench_ps": 14.1, "structure_from_learned_potential": {"lattice_angstrom": [[11.361, 0.0, 0.0], [0.0, 11.361, 0.0], [0.0, 0.0, 32.716]], "sites_fractional": [["Ge", 0.0181, 0.0233, 0.4352], ["Ge", 0.2236, 0.2294, 0.4349], ["Ge", 0.0184, 0.5339, 0.4376], ["Ge", 0.2299, 0.734, 0.4268], ["Ge", 0.5153, 0.0282, 0.437], ["Ge", 0.7263, 0.2463, 0.4351], ["Ge", 0.5222, 0.518, 0.4329], ["Ge", 0.7406, 0.7191, 0.4379], ["Ge", 0.1166, 0.378, 0.3949], ["Ge", 0.3728, 0.1306, 0.3915], ["Ge", 0.1154, 0.8787, 0.3894], ["Ge", 0.378, 0.6228, 0.3897], ["Ge", 0.6209, 0.3763, 0.3885], ["Ge", 0.8738, 0.1328, 0.3941], ["Ge", 0.6294, 0.8737, 0.3975], ["Ge", 0.8761, 0.6244, 0.3898], ["Ge", 0.9973, 0.2536, 0.349], ["Ge", 0.2509, 0.9991, 0.3483], ["Ge", 0.9966, 0.7509, 0.3466], ["Ge", 0.249, 0.4954, 0.349], ["Ge", 0.4977, 0.2504, 0.3469], ["Ge", 0.7514, 1.0, 0.3508], ["Ge", 0.5028, 0.7546, 0.3493], ["Ge", 0.7519, 0.498, 0.3472], ["Ge", 0.125, 0.125, 0.3038], ["Ge", 0.375, 0.375, 0.3038], ["Ge", 0.125, 0.625, 0.3038], ["Ge", 0.375, 0.875, 0.3038], ["Ge", 0.625, 0.125, 0.3038], ["Ge", 0.875, 0.375, 0.3038], ["Ge", 0.625, 0.625, 0.3038], ["Ge", 0.875, 0.875, 0.3038], ["Ge", 0.0, 0.0, 0.2604], ["Ge", 0.25, 0.25, 0.2604], ["Ge", 0.0, 0.5, 0.2604], ["Ge", 0.25, 0.75, 0.2604], ["Ge", 0.5, 0.0, 0.2604], ["Ge", 0.75, 0.25, 0.2604], ["Ge", 0.5, 0.5, 0.2604], ["Ge", 0.75, 0.75, 0.2604], ["Ge", 0.125, 0.375, 0.217], ["Ge", 0.375, 0.125, 0.217], ["Ge", 0.125, 0.875, 0.217], ["Ge", 0.375, 0.625, 0.217], ["Ge", 0.625, 0.375, 0.217], ["Ge", 0.875, 0.125, 0.217], ["Ge", 0.625, 0.875, 0.217], ["Ge", 0.875, 0.625, 0.217], ["Ge", 0.0, 0.25, 0.1736], ["Ge", 0.25, 0.0, 0.1736], ["Ge", 0.0, 0.75, 0.1736], ["Ge", 0.25, 0.5, 0.1736], ["Ge", 0.5, 0.25, 0.1736], ["Ge", 0.75, 0.0, 0.1736], ["Ge", 0.5, 0.75, 0.1736], ["Ge", 0.75, 0.5, 0.1736], ["Ge", 0.125, 0.125, 0.1302], ["Ge", 0.375, 0.375, 0.1302], ["Ge", 0.125, 0.625, 0.1302], ["Ge", 0.375, 0.875, 0.1302], ["Ge", 0.625, 0.125, 0.1302], ["Ge", 0.875, 0.375, 0.1302], ["Ge", 0.625, 0.625, 0.1302], ["Ge", 0.875, 0.875, 0.1302], ["Ge", 0.0023, 0.9953, 0.086], ["Ge", 0.2578, 0.2448, 0.0866], ["Ge", 0.9924, 0.5052, 0.0889], ["Ge", 0.2566, 0.749, 0.0849], ["Ge", 0.4966, 0.0005, 0.0858], ["Ge", 0.7556, 0.2493, 0.0849], ["Ge", 0.5043, 0.4949, 0.0831], ["Ge", 0.7513, 0.7496, 0.0869], ["Ge", 0.1204, 0.3739, 0.0527], ["Ge", 0.3803, 0.123, 0.0385], ["Ge", 0.1363, 0.8813, 0.0416], ["Ge", 0.3763, 0.6202, 0.0391], ["Ge", 0.6456, 0.3793, 0.0376], ["Ge", 0.8719, 0.1117, 0.0419], ["Ge", 0.6245, 0.8744, 0.0456], ["Ge", 0.8621, 0.616, 0.0426], ["Ge", 0.0156, 0.2365, 0.0085], ["Ge", 0.2296, 0.0266, 0.9919], ["Ge", 0.0165, 0.7298, 0.0078], ["Ge", 0.2163, 0.5048, 0.0045], ["Ge", 0.5399, 0.2238, 0.9999], ["Ge", 0.7304, 0.0022, 0.9976], ["Ge", 0.5279, 0.7346, 0.0008], ["Ge", 0.7452, 0.5234, 0.9809], ["O", 0.1927, 0.6749, 0.9244], ["Ta", 0.8847, 0.4716, 0.6128], ["Ta", 0.3011, 0.2543, 0.6168], ["O", 0.1573, 0.1527, 0.6091], ["O", 0.9803, 0.9702, 0.6674], ["Ta", 0.8468, 0.4465, 0.7694], ["Hf", 0.5554, 0.0356, 0.6371], ["Hf", 0.9335, 0.9344, 0.8168], ["O", 0.3269, 0.3921, 0.8822], ["O", 0.4636, 0.4407, 0.4738], ["O", 0.0788, 0.7839, 0.6261], ["O", 0.2305, 0.2888, 0.8101], ["O", 0.7784, 0.5823, 0.7524], ["O", 0.628, 0.1316, 0.4582], ["O", 0.8216, 0.9153, 0.8674], ["Ta", 0.3042, 0.2297, 0.8635], ["O", 0.5152, 0.6143, 0.6676], ["Hf", 0.4877, 0.1844, 0.7338], ["Ta", 0.5992, 0.4354, 0.8128], ["O", 0.049, 0.9143, 0.8656], ["O", 0.9909, 0.7757, 0.9557], ["O", 0.2865, 0.1828, 0.9178], ["Hf", 0.6268, 0.8235, 0.5633], ["O", 0.0875, 0.5936, 0.9866], ["Ta", 0.3867, 0.3555, 0.518], ["Hf", 0.8108, 0.7601, 0.7468], ["O", 0.4764, 0.3663, 0.7804], ["O", 0.2136, 0.3195, 0.6606], ["O", 0.0498, 0.0448, 0.7877], ["Hf", 0.1387, 0.0383, 0.8965], ["O", 0.2124, 0.7496, 0.776], ["O", 0.5106, 0.7733, 0.5221], ["Hf", 0.2603, 0.5647, 0.8815], ["O", 0.3175, 0.0245, 0.7627], ["O", 0.2103, 0.744, 0.6966], ["Ta", 0.9016, 0.8918, 0.9146], ["O", 0.4473, 0.17, 0.8478], ["O", 0.0847, 0.1996, 0.7313], ["O", 0.712, 0.7735, 0.6988], ["O", 0.7685, 0.3858, 0.6403], ["O", 0.2531, 0.0637, 0.8402], ["Hf", 0.9666, 0.0689, 0.7187], ["Hf", 0.7556, 0.2507, 0.6787], ["Ta", 0.2841, 0.8655, 0.7413], ["O", 0.5351, 0.5877, 0.8051], ["O", 0.9857, 0.4934, 0.7957], ["O", 0.4107, 0.8106, 0.7056], ["O", 0.9857, 0.0282, 0.9284], ["O", 0.3522, 0.7055, 0.8563], ["O", 0.1437, 0.9426, 0.7195], ["O", 0.4104, 0.1346, 0.6264], ["Hf", 0.0703, 0.3485, 0.6928], ["O", 0.2684, 0.7942, 0.5567], ["O", 0.9757, 0.2523, 0.5036], ["O", 0.9035, 0.7087, 0.8913], ["O", 0.551, 0.0835, 0.7811], ["O", 0.7828, 0.9213, 0.9549], ["O", 0.3039, 0.8121, 0.4652], ["O", 0.5792, 0.6564, 0.5921], ["Hf", 0.4957, 0.4257, 0.9173], ["O", 0.9366, 0.0116, 0.5734], ["Ta", 0.8505, 0.309, 0.5272], ["O", 0.9509, 0.5178, 0.4852], ["O", 0.7092, 0.9463, 0.5231], ["Hf", 0.6678, 0.6981, 0.6479], ["O", 0.6624, 0.4836, 0.9304], ["O", 0.8912, 0.3683, 0.7224], ["O", 0.0073, 0.4574, 0.65], ["O", 0.5055, 0.2489, 0.5292], ["Ta", 0.0348, 0.6272, 0.9214], ["O", 0.4718, 0.9131, 0.868], ["O", 0.6923, 0.1358, 0.6383], ["O", 0.7218, 0.3461, 0.7861], ["O", 0.1348, 0.6326, 0.4519], ["O", 0.5155, 0.0517, 0.6963], ["O", 0.961, 0.7319, 0.7078], ["Ta", 0.0613, 0.8269, 0.6806], ["Ta", 0.3637, 0.6582, 0.6873], ["O", 0.6336, 0.1126, 0.9782], ["O", 0.8228, 0.7399, 0.4826], ["O", 0.3207, 0.2459, 0.7384], ["Hf", 0.4769, 0.7641, 0.9], ["O", 0.3064, 0.6229, 0.6331], ["O", 0.8172, 0.0686, 0.8106], ["O", 0.2274, 0.9644, 0.943], ["O", 0.2611, 0.5381, 0.8124], ["O", 0.1442, 0.1038, 0.4515], ["O", 0.793, 0.7618, 0.5602], ["O", 0.4709, 0.8083, 0.9582], ["Hf", 0.44, 0.5446, 0.6021], ["O", 0.4899, 0.301, 0.9572], ["O", 0.6345, 0.7107, 0.8886], ["O", 0.9883, 0.3152, 0.9632], ["O", 0.2796, 0.2904, 0.4797], ["O", 0.631, 0.6146, 0.4531], ["O", 0.7499, 0.5152, 0.8372], ["O", 0.3632, 0.5734, 0.7377], ["Hf", 0.3853, 0.6714, 0.7981], ["O", 0.534, 0.9936, 0.5706], ["O", 0.257, 0.4139, 0.9637], ["O", 0.012, 0.7715, 0.5345], ["Hf", 0.2976, 0.4078, 0.7659], ["O", 0.0948, 0.4701, 0.9071], ["O", 0.4187, 0.3848, 0.6224], ["Hf", 0.6038, 0.0979, 0.5257], ["O", 0.9284, 0.2986, 0.5856], ["Hf", 0.989, 0.1443, 0.6084], ["O", 0.1542, 0.4436, 0.7347], ["O", 0.9508, 0.969, 0.4785], ["Hf", 0.373, 0.8636, 0.5152], ["O", 0.0967, 0.639, 0.8597], ["Hf", 0.8897, 0.6265, 0.5289], ["Hf", 0.8838, 0.9076, 0.5294], ["O", 0.462, 0.01, 0.4887], ["Hf", 0.1236, 0.7129, 0.5753], ["O", 0.7494, 0.1819, 0.5408], ["Hf", 0.4264, 0.0061, 0.8217], ["O", 0.6073, 0.2815, 0.7086], ["O", 0.7578, 0.336, 0.4767], ["O", 0.8122, 0.6132, 0.6305], ["O", 0.9465, 0.201, 0.6672], ["O", 0.7021, 0.8527, 0.7819], ["Hf", 0.1896, 0.1424, 0.7765], ["O", 0.8163, 0.4751, 0.553], ["O", 0.1097, 0.2127, 0.8803], ["O", 0.7969, 0.1234, 0.7231], ["O", 0.2855, 0.2968, 0.5614], ["O", 0.624, 0.8626, 0.6263], ["O", 0.6538, 0.6537, 0.9836], ["Hf", 0.1386, 0.3106, 0.9323], ["O", 0.8866, 0.9308, 0.7484], ["O", 0.3857, 0.5038, 0.5475], ["Hf", 0.7587, 0.5964, 0.8901], ["O", 0.5599, 0.3803, 0.8635], ["O", 0.951, 0.7571, 0.7969], ["O", 0.4108, 0.8436, 0.7856], ["O", 0.8666, 0.5534, 0.9431], ["O", 0.0112, 0.5736, 0.5741], ["Hf", 0.0791, 0.6402, 0.8018], ["O", 0.1395, 0.16, 0.9831], ["O", 0.4196, 0.5837, 0.9156], ["Hf", 0.7179, 0.0208, 0.7681]]}, "structure_after_r2scan": {"lattice_angstrom": [[11.361, 0.0, 0.0], [0.0, 11.361, 0.0], [0.0, 0.0, 32.716]], "sites_fractional": [["Ge", 0.0161, 0.0223, 0.4341], ["Ge", 0.2205, 0.2278, 0.4319], ["Ge", 0.0181, 0.5336, 0.4362], ["Ge", 0.2289, 0.7369, 0.4283], ["Ge", 0.5145, 0.0269, 0.4331], ["Ge", 0.725, 0.2452, 0.4333], ["Ge", 0.5222, 0.5174, 0.4331], ["Ge", 0.7396, 0.7189, 0.4366], ["Ge", 0.1155, 0.3785, 0.3938], ["Ge", 0.372, 0.1309, 0.39], ["Ge", 0.1153, 0.8778, 0.3895], ["Ge", 0.3771, 0.6255, 0.3914], ["Ge", 0.6193, 0.3768, 0.3882], ["Ge", 0.8736, 0.1325, 0.3936], ["Ge", 0.6292, 0.8731, 0.3966], ["Ge", 0.8758, 0.6252, 0.3893], ["Ge", 0.997, 0.2534, 0.3479], ["Ge", 0.2496, 0.998, 0.3474], ["Ge", 0.9971, 0.7508, 0.3458], ["Ge", 0.2499, 0.4971, 0.3489], ["Ge", 0.4976, 0.2506, 0.3457], ["Ge", 0.7513, 0.9998, 0.3499], ["Ge", 0.5022, 0.7532, 0.3488], ["Ge", 0.752, 0.498, 0.3465], ["Ge", 0.125, 0.125, 0.3038], ["Ge", 0.375, 0.375, 0.3038], ["Ge", 0.125, 0.625, 0.3038], ["Ge", 0.375, 0.875, 0.3038], ["Ge", 0.625, 0.125, 0.3038], ["Ge", 0.875, 0.375, 0.3038], ["Ge", 0.625, 0.625, 0.3038], ["Ge", 0.875, 0.875, 0.3038], ["Ge", 0.0, 0.0, 0.2604], ["Ge", 0.25, 0.25, 0.2604], ["Ge", 0.0, 0.5, 0.2604], ["Ge", 0.25, 0.75, 0.2604], ["Ge", 0.5, 0.0, 0.2604], ["Ge", 0.75, 0.25, 0.2604], ["Ge", 0.5, 0.5, 0.2604], ["Ge", 0.75, 0.75, 0.2604], ["Ge", 0.125, 0.375, 0.217], ["Ge", 0.375, 0.125, 0.217], ["Ge", 0.125, 0.875, 0.217], ["Ge", 0.375, 0.625, 0.217], ["Ge", 0.625, 0.375, 0.217], ["Ge", 0.875, 0.125, 0.217], ["Ge", 0.625, 0.875, 0.217], ["Ge", 0.875, 0.625, 0.217], ["Ge", 0.0, 0.25, 0.1736], ["Ge", 0.25, 0.0, 0.1736], ["Ge", 0.0, 0.75, 0.1736], ["Ge", 0.25, 0.5, 0.1736], ["Ge", 0.5, 0.25, 0.1736], ["Ge", 0.75, 0.0, 0.1736], ["Ge", 0.5, 0.75, 0.1736], ["Ge", 0.75, 0.5, 0.1736], ["Ge", 0.125, 0.125, 0.1302], ["Ge", 0.375, 0.375, 0.1302], ["Ge", 0.125, 0.625, 0.1302], ["Ge", 0.375, 0.875, 0.1302], ["Ge", 0.625, 0.125, 0.1302], ["Ge", 0.875, 0.375, 0.1302], ["Ge", 0.625, 0.625, 0.1302], ["Ge", 0.875, 0.875, 0.1302], ["Ge", 0.0018, 0.9956, 0.0862], ["Ge", 0.2564, 0.2454, 0.0867], ["Ge", 0.9933, 0.504, 0.0884], ["Ge", 0.2546, 0.7509, 0.0851], ["Ge", 0.4954, 0.0016, 0.0868], ["Ge", 0.7547, 0.2512, 0.0849], ["Ge", 0.5023, 0.4956, 0.084], ["Ge", 0.7514, 0.7486, 0.0871], ["Ge", 0.1211, 0.3735, 0.0508], ["Ge", 0.3768, 0.1207, 0.0387], ["Ge", 0.1325, 0.8804, 0.0407], ["Ge", 0.375, 0.6216, 0.0397], ["Ge", 0.6382, 0.3782, 0.038], ["Ge", 0.8726, 0.1136, 0.0418], ["Ge", 0.6223, 0.8752, 0.0467], ["Ge", 0.8623, 0.6154, 0.042], ["Ge", 0.017, 0.2356, 0.0075], ["Ge", 0.2278, 0.0239, 0.9917], ["Ge", 0.0155, 0.7268, 0.0077], ["Ge", 0.2182, 0.506, 0.0035], ["Ge", 0.5341, 0.222, 0.0014], ["Ge", 0.7271, 0.0045, 0.9998], ["Ge", 0.5216, 0.7407, 0.0015], ["Ge", 0.7299, 0.528, 0.9841], ["O", 0.1667, 0.6882, 0.9179], ["Ta", 0.8637, 0.4669, 0.6125], ["Ta", 0.2809, 0.2573, 0.6139], ["O", 0.1404, 0.1517, 0.6066], ["O", 0.969, 0.9779, 0.6598], ["Ta", 0.8201, 0.4378, 0.7676], ["Hf", 0.5318, 0.0286, 0.6296], ["Hf", 0.9142, 0.9203, 0.8171], ["O", 0.2967, 0.3887, 0.8823], ["O", 0.4682, 0.4366, 0.4745], ["O", 0.0694, 0.7898, 0.6214], ["O", 0.2051, 0.2816, 0.8086], ["O", 0.7655, 0.5794, 0.7505], ["O", 0.6261, 0.1296, 0.4561], ["O", 0.8088, 0.9224, 0.8693], ["Ta", 0.2924, 0.2269, 0.8602], ["O", 0.4895, 0.6143, 0.6644], ["Hf", 0.4574, 0.1473, 0.7275], ["Ta", 0.5745, 0.4488, 0.8185], ["O", 0.0333, 0.9093, 0.8667], ["O", 0.9762, 0.7711, 0.9563], ["O", 0.2864, 0.1752, 0.9141], ["Hf", 0.6199, 0.8134, 0.56], ["O", 0.0904, 0.5956, 0.9854], ["Ta", 0.3778, 0.3536, 0.5158], ["Hf", 0.8028, 0.7552, 0.7433], ["O", 0.4397, 0.3954, 0.789], ["O", 0.1929, 0.3165, 0.6603], ["O", 0.0387, 0.0249, 0.7886], ["Hf", 0.1304, 0.0335, 0.8967], ["O", 0.1905, 0.7408, 0.7727], ["O", 0.5038, 0.7683, 0.5182], ["Hf", 0.2365, 0.5642, 0.8784], ["O", 0.2992, 0.0206, 0.7586], ["O", 0.1873, 0.7425, 0.6929], ["Ta", 0.8923, 0.8936, 0.9156], ["O", 0.4324, 0.1692, 0.8396], ["O", 0.0651, 0.1956, 0.7314], ["O", 0.6839, 0.7689, 0.7004], ["O", 0.7469, 0.3794, 0.6398], ["O", 0.2389, 0.0593, 0.838], ["Hf", 0.9502, 0.0684, 0.7132], ["Hf", 0.7296, 0.2416, 0.6768], ["Ta", 0.2594, 0.8576, 0.7393], ["O", 0.5247, 0.6049, 0.8065], ["O", 0.9559, 0.4769, 0.7962], ["O", 0.3876, 0.7962, 0.7062], ["O", 0.9831, 0.0256, 0.9305], ["O", 0.3314, 0.7022, 0.8533], ["O", 0.1224, 0.9406, 0.7156], ["O", 0.3942, 0.1404, 0.6197], ["Hf", 0.0499, 0.347, 0.6924], ["O", 0.2669, 0.787, 0.5572], ["O", 0.9648, 0.2385, 0.5055], ["O", 0.8814, 0.711, 0.8925], ["O", 0.5358, 0.0589, 0.7748], ["O", 0.7765, 0.9254, 0.9562], ["O", 0.2921, 0.8183, 0.4682], ["O", 0.5637, 0.6542, 0.5905], ["Hf", 0.4637, 0.4291, 0.9234], ["O", 0.9247, 0.0057, 0.5706], ["Ta", 0.8404, 0.3025, 0.5272], ["O", 0.9505, 0.5146, 0.484], ["O", 0.7027, 0.9434, 0.5233], ["Hf", 0.6454, 0.6974, 0.6475], ["O", 0.6305, 0.4939, 0.9364], ["O", 0.8633, 0.3587, 0.721], ["O", 0.9839, 0.4561, 0.6509], ["O", 0.4889, 0.2392, 0.528], ["Ta", 0.0156, 0.6268, 0.9197], ["O", 0.4452, 0.9125, 0.8671], ["O", 0.6694, 0.1262, 0.6363], ["O", 0.687, 0.3557, 0.788], ["O", 0.1347, 0.6305, 0.4513], ["O", 0.4719, 0.0246, 0.6865], ["O", 0.9373, 0.7323, 0.6996], ["Ta", 0.0426, 0.8293, 0.6753], ["Ta", 0.3365, 0.649, 0.6847], ["O", 0.63, 0.1127, 0.9804], ["O", 0.8235, 0.7407, 0.4812], ["O", 0.3092, 0.2417, 0.7383], ["Hf", 0.4481, 0.7649, 0.9007], ["O", 0.2795, 0.6222, 0.6286], ["O", 0.8125, 0.0675, 0.8075], ["O", 0.2235, 0.9615, 0.9427], ["O", 0.2355, 0.5357, 0.811], ["O", 0.142, 0.1038, 0.4499], ["O", 0.7849, 0.7517, 0.5576], ["O", 0.4552, 0.8078, 0.9592], ["Hf", 0.4199, 0.5473, 0.5994], ["O", 0.4827, 0.2921, 0.9576], ["O", 0.607, 0.7175, 0.8911], ["O", 0.9915, 0.314, 0.9622], ["O", 0.2722, 0.2956, 0.4766], ["O", 0.6337, 0.6121, 0.4526], ["O", 0.7214, 0.5198, 0.8441], ["O", 0.3387, 0.563, 0.7345], ["Hf", 0.3664, 0.6652, 0.7959], ["O", 0.5075, 0.9804, 0.5645], ["O", 0.2687, 0.4174, 0.9621], ["O", 0.0095, 0.7632, 0.5342], ["Hf", 0.2755, 0.3987, 0.7647], ["O", 0.0858, 0.4714, 0.91], ["O", 0.3961, 0.3901, 0.6214], ["Hf", 0.5929, 0.0924, 0.5217], ["O", 0.91, 0.2928, 0.5865], ["Hf", 0.9733, 0.1341, 0.6076], ["O", 0.1252, 0.4463, 0.7355], ["O", 0.9485, 0.9671, 0.4775], ["Hf", 0.3709, 0.8674, 0.5172], ["O", 0.0653, 0.6227, 0.8567], ["Hf", 0.8875, 0.6205, 0.5278], ["Hf", 0.8785, 0.8987, 0.5266], ["O", 0.4604, 0.0049, 0.4839], ["Hf", 0.1225, 0.7022, 0.5749], ["O", 0.7324, 0.1811, 0.5397], ["Hf", 0.4088, 0.999, 0.819], ["O", 0.5783, 0.2528, 0.7078], ["O", 0.7556, 0.3337, 0.4754], ["O", 0.7868, 0.6069, 0.6305], ["O", 0.9267, 0.2, 0.6658], ["O", 0.7237, 0.8504, 0.7876], ["Hf", 0.1673, 0.1312, 0.7764], ["O", 0.8076, 0.4713, 0.552], ["O", 0.1025, 0.2089, 0.8818], ["O", 0.7806, 0.1208, 0.721], ["O", 0.2685, 0.3011, 0.5591], ["O", 0.613, 0.8602, 0.6226], ["O", 0.6546, 0.6684, 0.9864], ["Hf", 0.142, 0.3108, 0.9315], ["O", 0.8717, 0.9284, 0.7407], ["O", 0.3698, 0.5037, 0.5449], ["Hf", 0.7314, 0.6033, 0.8955], ["O", 0.5281, 0.3923, 0.869], ["O", 0.945, 0.7485, 0.7918], ["O", 0.3849, 0.8387, 0.7845], ["O", 0.8477, 0.5503, 0.9447], ["O", 0.9999, 0.5687, 0.5758], ["Hf", 0.0604, 0.6179, 0.7982], ["O", 0.1434, 0.1611, 0.9823], ["O", 0.3892, 0.5888, 0.9152], ["Hf", 0.7122, 0.0151, 0.7665]]}, "definitions": "The barrier for holes is the channel's valence edge less the insulator's, and that for electrons is the insulator's conduction edge less the channel's. By our own rule, the glass's valence edge passes over one filled level for every 20 anions, which in oxides usually puts it 0.2 to 0.7 eV under the highest, and with nitrogen can put it further. Its conduction edge passes over up to as many empty levels that are spread over fewer than ten atoms.", "run_times": ["r²SCAN and HSE06 on the channel's crystal in our DFT code (8 atoms): 44 s on 16 vCPUs (Intel Xeon).", "melt, quench and vibrations of the glass with PET-MAD, 6 runs (104 atoms): 1,465 to 3,469 s each on 4 vCPUs (AMD EPYC, Intel Xeon).", "r²SCAN relaxation of the glass in our DFT code, 6 runs (104 atoms): 164 to 480 s each on 16 vCPUs (AMD EPYC).", "levels of the glass in our DFT code, once with HSE06 and twice with dielectric-dependent PBE0, 6 runs (104 atoms): 425 to 805 s each on 16 vCPUs (AMD EPYC, Intel Xeon).", "melt and quench of the insulator on the channel with PET-MAD, 10 runs (230 atoms): 439 to 1,492 s each on 16 vCPUs (AMD EPYC, Intel Xeon).", "r²SCAN relaxation of the stack in our DFT code, 10 runs (230 atoms): 470 to 697 s each on 16 vCPUs (AMD EPYC, Intel Xeon)."]}